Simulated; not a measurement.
{"formula": "Sr3Pt4In4", "space_group": "Immm", "property": "relaxed structure and formation energy", "method": {"name": "r²SCAN", "program": "our DFT code", "known_error": "On alloys and other crystals with few anions or none in our tests, it missed measured formation enthalpies by 0.05 eV per atom and volumes by 1.5% on average. Its competing phases and elements may have used any of our builds. Put on one zero, their energies agreed within 0.13 meV per atom in nine of ten, but about one magnetic run in fifty ended in another state."}, "notes": ["A learned potential took the relaxation's first steps, and DFT finished it. No distortion of lower symmetry was looked for, except any that an order of spins or orbitals brings, so the crystal may be unstable against one.", "The values with spin–orbit coupling rest on a further run, with no atom moved. All the others leave it out. In our tests on six compounds, our DFT code and VASP differed by 0.01 eV per atom on average in the coupling's effect on the formation energy.", "The hull is built from a list of measured and predicted phases of these elements, in the same method. Most of those were relaxed by a learned potential and then loosely by DFT, which in a few left the potential's cell as it was.", "In our tests the cohesive energies of 22 transition metals missed by 0.4 eV per atom on average, and a compound carries its elements' errors in proportion.", "The states at the Fermi level are averaged over about 0.1 eV.", "A label such as Sr1 counts that element's sites, in the structure's order.", "The formation energy is relative to fcc Sr (ferromagnetic in r²SCAN, unlike the real metal; the moments lower that metal by about 8 meV per Sr atom), fcc Pt and tetragonal In.", "Our list of phases has no other structure of this formula, so none was compared."], "values": {"formation_energy_eV_per_atom": -0.853, "energy_above_hull_meV_per_atom": 0, "cohesive_energy_eV_per_atom": 4.28, "band_gap_eV": 0.0, "states_at_fermi_level_per_eV_per_atom": 0.43, "unenhanced_sommerfeld_coefficient_mJ_per_K2_per_mol_of_atoms": 1.01, "density_g_per_cm3": 9.59, "volume_Å3_per_atom": 23.65, "magnetic_order": "none", "formation_energy_with_spin_orbit_eV_per_atom": -0.819, "band_gap_with_spin_orbit_eV": 0.0, "states_at_fermi_level_with_spin_orbit_per_eV_per_atom": 0.45, "dimensions_of_bonding": 3, "is_polar": false, "nearest_neighbours_Å": {"Pt–In": 2.74, "Sr–Pt": 3.21}, "neighbours": {"Sr1": "6 Pt (4 at 3.21 and 2 at 3.33 Å) and 8 In at 3.75 Å", "Sr2": "6 Pt (4 at 3.22 and 2 at 3.30 Å), 6 In (4 at 3.35 and 2 at 3.54 Å) and 1 Sr at 3.49 Å", "Pt1": "2 In at 2.74 Å (146° apart), 1 Pt at 3.19 Å and 6 Sr (2 at 3.21 and 4 at 3.22 Å)", "Pt2": "6 In (4 at 2.78 and 2 at 2.87 Å) and 3 Sr (2 at 3.30 and 1 at 3.33 Å)", "In": "4 Pt (1 at 2.74, 2 at 2.78 and 1 at 2.87 Å), 3 In (1 at 3.12 and 2 at 3.28 Å) and 5 Sr (2 at 3.35, 1 at 3.54 and 2 at 3.75 Å)"}, "lowest_mixture_of_other_formulas": [{"formula": "Sr2Pt3In4", "space_group": "P-62m", "share_of_atoms": 0.545, "formation_energy_eV_per_atom": -0.817, "structure_is_from": "the Materials Project"}, {"formula": "SrPtIn", "space_group": "Pnma", "share_of_atoms": 0.364, "formation_energy_eV_per_atom": -0.882, "structure_is_from": "the Materials Project"}, {"formula": "SrPt2", "space_group": "Fd-3m", "share_of_atoms": 0.091, "formation_energy_eV_per_atom": -0.946, "structure_is_from": "the Materials Project"}], "energy_above_that_mixture_meV_per_atom": -1}, "structure": {"cell": {"a": 4.37, "b": 7.893, "c": 15.084}, "sites": [["Sr", "2a", 0, 0, 0], ["Sr", "4j", 0.5, 0, 0.3843], ["Pt", "4h", 0, 0.2018, 0.5], ["Pt", "4i", 0, 0, 0.2206], ["In", "8l", 0, 0.3021, 0.3264]], "relaxed_in": "r²SCAN", "before_relaxation": {"source": "a calculated one from the Alexandria database", "space_group": "Immm", "cell": {"a": 4.406, "b": 7.963, "c": 15.191}, "sites": [["Sr", "2a", 0, 0, 0], ["Sr", "4j", 0.5, 0, 0.3831], ["Pt", "4h", 0, 0.1951, 0.5], ["Pt", "4i", 0, 0, 0.2202], ["In", "8l", 0, 0.3023, 0.3274]]}}, "notes_on_the_results": {"notes": ["The relaxed crystal is itself among the listed phases, one from Alexandria.", "No lower state came from starting with parallel or opposed spins."]}, "run_times": {"relaxation_and_ground_state": ["The learned potential PET-MAD, first guess at the structure, which DFT may not use (11 atoms): 8 s on 4 vCPUs (AMD EPYC).", "Our DFT code, r²SCAN single point, 7 runs (11 atoms): from 12 s (135 k-points, light settings) to 23 s (135 k-points, spin-polarised, light settings) on 4 vCPUs (AMD EPYC), summing to 2.2 min.", "Our DFT code, r²SCAN single point, 5 runs: from 6 s (11 atoms, 384 k-points) to 14 s (22 atoms, 64 k-points, spin-polarised, light settings) on 16 vCPUs (AMD EPYC), summing to 61 s.", "Our DFT code, r²SCAN relaxation (11 atoms, 160 k-points, 7 steps): 14 s on 16 vCPUs (AMD EPYC).", "Our DFT code, r²SCAN single point with band energies (11 atoms, 192 k-points, bands at 175 k-points): 14 s on 16 vCPUs (AMD EPYC).", "Our DFT code, r²SCAN single point with density of states (11 atoms, 80 k-points, 640-point k-mesh for the density of states): 10 s on 16 vCPUs (AMD EPYC).", "Our DFT code, r²SCAN+SOC single point with density of states (11 atoms, 80 k-points, 640-point k-mesh for the density of states): 34 s on 16 vCPUs (AMD EPYC).", "Together these used 45 vCPU-minutes."]}}